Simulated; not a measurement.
{"formula": "WMoS4", "space_group": "P-6m2", "property": "point defect", "of": {"defect": "interstitial Mo"}, "method": {"name": "HSE06 supercell at one k-point, with the atoms held where r²SCAN+rVV10 left them after a search in PBEsol, and corrected for its size", "program": "VASP 6.6.1, with our DFT code for the band gap and the permittivities, and pydefect 0.10.1 for the correction", "known_error": "This sort of defect wasn't checked systematically, but donors' levels deeper than 0.1 eV were 0.3 eV from measured ones on average, and anion vacancies' 0.5 eV."}, "notes": ["Charges from +5 to −4 were calculated, in a supercell of 54 atoms whose images lie 9.5 Å apart. There, at one mean-value k-point, away from Γ, VASP relaxed 33 defect structures with PBEsol, and then, with r²SCAN+rVV10, the best at each charge that the defect held. A relaxation stops, often at its first step in the second functional, once it is predicted to gain under 4 meV more in the first or 8 meV in the second, and that gain is counted. One that runs out of steps may have up to 50 meV left. The size correction (after Kumagai and Oba) uses a static permittivity of 5.6 to 14.1 by axis.", "Where Mo has a partly filled d or f shell, its levels are less sure, since its structures and spins are r²SCAN's, and a hybrid too can misplace such a shell.", "Each charge's spin was chosen in PBEsol, at a k-point that splits degenerate levels, so a higher one may be the true one. Only its likeliest places were calculated, so a lower one may have been missed. Only the nearest neighbours are listed, so longer bonds may be left out."], "caution": "Some of these results are doubtful; see the notes after them.", "values": {"host_band_gap_eV": 1.37, "stable_charges": null, "transition_levels": [{"charges": "+3/+2", "above_valence_band_eV": 0.46, "below_conduction_band_eV": 0.91}, {"charges": "+2/+1", "above_valence_band_eV": 1.05, "below_conduction_band_eV": 0.31}, {"charges": "+1/-1", "above_valence_band_eV": null, "below_conduction_band_eV": null}]}, "structure": {"cell": {"a": 3.171, "c": 12.464}, "sites": [["W", "1a", 0, 0, 0], ["Mo", "1d", "1/3", "2/3", 0.5], ["S", "2g", 0, 0, 0.3751], ["S", "2h", "1/3", "2/3", 0.1253]], "relaxed_in": "r²SCAN+rVV10", "starting_structure": "a calculated one from the Alexandria database"}, "ground_state": {"method": "r²SCAN+rVV10", "program": "our DFT code", "energy_above_hull_meV_per_atom": 0, "magnetic_order": "none"}, "notes_on_the_results": {"notes": ["VASP then ran HSE06 on five of the defect's structures and on the perfect cell, with the atoms held. Those are the states that were stable in r²SCAN or might become so, and the hybrid hasn't tested any other charge. The valence-band top is the perfect cell's highest level, moved by r²SCAN's step from its k-point to the true top, and the gap of 1.4 eV is HSE06's by our DFT code. These values leave out spin–orbit coupling, which narrows the ground state's gap by 0.02 eV.", "At a charge of 0 it was run only without spin, between two states that have spin. So a lower state there may have been missed, and the level that skips it isn't settled.", "As the Fermi level rises through the gap, the defect's charge seems to go from +3 to +2, then +1, then −1. (+3/+2) lies 0.46 eV above the valence-band top and 0.91 eV below the conduction-band bottom. (+2/+1) lies 1.05 eV above the valence-band top and 0.31 eV below the conduction-band bottom. (+1/−1) isn't settled, and came out 1.29 eV above the valence-band top and 0.08 eV below the conduction-band bottom. It takes more than one electron at once, but there the charge 0 lies 0.07 eV higher, so near that a negative U isn't shown.", "Counting from the valence-band top, the study from r²SCAN+rVV10's energies, in the same gap, has (+3/+2) at 0.48 eV; (+2/+1) at 0.87 eV; (+1/−1) at 1.09 eV.", "At a charge of +3, with three unpaired electrons and 82% of the atoms' spin on one Mo, it has 6 S at 2.45 Å. At a charge of +2, with two unpaired electrons and 77% of the atoms' spin on one Mo, it has 6 S at 2.43 to 2.47 Å. At a charge of +1, with one unpaired electron and 66% of the atoms' spin on one Mo, it has 6 S at 2.39 to 2.47 Å. At a charge of −1, with three unpaired electrons and 67% of the atoms' spin on one Mo, it has 4 S at 2.25 to 2.70 Å.", "The remaining notes are on the crystal's structure and ground state.", "The crystal's relaxation began in space group P3m1 with 6 atoms in the primitive cell, and ended within 0.03 Å of the higher symmetry of space group P-6m2.", "At its size, the gap in r²SCAN+rVV10 is typically 20 to 40% too narrow, by our tests, and can be under half the real one."]}, "run_times": {"this_property": ["Our DFT code, r²SCAN single point, 2 runs (6 atoms): 5 s (98 k-points) and 8 s (432 k-points) on 4 vCPUs (AMD EPYC).", "Our DFT code, r²SCAN single point with band energies, 3 runs (6 atoms, 225 k-points): from 5 s (bands at 17 k-points) to 13 s (bands at 179 k-points) on 4 vCPUs (AMD EPYC), summing to 24 s.", "Our DFT code, HSE06 single point with band energies (6 atoms, 225 k-points, bands at 1 k-point): 37 s on 16 vCPUs (AMD EPYC).", "Our DFT code, HSE06 single point (6 atoms, 225 k-points): 27 s on 16 vCPUs (AMD EPYC).", "Our DFT code, r²SCAN DFPT Γ-point phonons, permittivity and Born charges with their ground state (6 atoms, 225 k-points, 4,704-point non-uniform k-mesh for the field's response in a reduced basis): 7.6 min on 16 vCPUs (AMD EPYC).", "pydefect, finite-size charge corrections, 41 runs: 2 to 3 s each on 4 vCPUs, summing to 1.7 min.", "Its runs, timed or not, include those on the perfect crystal, and the semilocal search for the defect's structures."]}}